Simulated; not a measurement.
{"formula": "MgGaON", "space_group": "Pca2_1", "property": "large polarons", "method": {"name": "r²SCAN, by Fröhlich's model and Feynman's solution of it, from the band masses, the Born charges and the vibrations at Γ", "program": "dft", "known_error": "In our tests on six simple semiconductors and halides, the electrons' coupling lay within 20% of the value that follows from measurements in five (listed by Devreese, arXiv:cond-mat/0004497) and was half of it in CuCl (whose measured phonon we took from memory), and holes, edges of d or f bands and compounds of Pb, Bi or Po weren't tested."}, "notes": ["Masses are in electron masses, at the polar phonons' energy from each band edge, and α is the Fröhlich coupling. The model leaves out short-range forces, which can trap a carrier whatever its α.", "Here k is in the reciprocal vectors of the cell that is given.", "The remaining notes are on the crystal's structure and ground state.", "The gap in r²SCAN is typically 20 to 30% too narrow, by our tests."], "values": {"electron_frohlich_coupling": 0.774, "electron_polaron_binding_meV": 69, "electron_polaron_mass_m_e": 0.31, "hole_frohlich_coupling": 2.54, "hole_polaron_binding_meV": 230, "hole_polaron_mass_m_e": null, "mean_longitudinal_polar_phonon_meV": 88}, "structure": {"cell": {"a": 5.605, "b": 6.443, "c": 5.193}, "sites": [["Mg", "4a", 0.0857, 0.1283, 0], ["Ga", "4a", 0.0879, 0.6137, 0.007], ["O", "4a", 0.0744, 0.131, 0.6138], ["N", "4a", 0.0921, 0.6186, 0.6375]], "relaxed_in": "r²SCAN", "starting_structure": "a calculated one from the Open Quantum Materials Database"}, "ground_state": {"method": "r²SCAN", "program": "dft", "energy_above_hull_meV_per_atom": 131, "magnetic_order": "none"}, "notes_on_the_results": {"notes": ["ε∞ is 4.03 and ε₀ is 7.85, and 1/ε∞ − 1/ε₀, as a mean over directions, is 0.121. The longitudinal polar modes that screen most lie between 74 and 93 meV.", "Electrons, at Γ: the conductivity mass is 0.27, and α uses ⟨√m⟩² = 0.26. Summed over the polar modes, α is 0.77, and with a mean phonon of 88 meV the length √(ħ/2mω) is 12.8 Å. The polaron is bound by 68.6 meV, and its mass is 0.31.", "Holes, at the zone-boundary point k = (0, 0.5, 0): the conductivity mass is 2.0, and α uses ⟨√m⟩² = 2.7. Summed over the polar modes, α is 2.54, and with a mean phonon of 87 meV the length √(ħ/2mω) is 4.0 Å. The polaron is bound by 230 meV, and its mass is 4.3. With the band's anisotropy, the coupling adds to the polaron's mass, to first order, as α = 3.68 would in a round band. By direction and band, the masses run from about 0.72 to 23 or more, so one mass stands for them only roughly. So heavy a carrier, with so short a length, may really be a small polaron, which this model doesn't describe. Many carriers would lie further from the edge than the band was followed, so the conductivity mass and the polaron's mass are rough. At Γ the valence bands are within 0.02 eV of this edge, which a parabola with that conductivity mass wouldn't be, so the holes' values are rough. By another interpolation of the bands, summed over the whole zone with any other valleys, the conductivity mass is about 1.7 instead, so the polaron's mass counts as no value.", "Each band within 0.12 eV of an edge is calculated out to 0.4 Å⁻¹ from it, and interpolated smoothly between the calculated directions. The conductivity mass is from the carriers' mean squared speed in those bands, by Boltzmann's weights. Their kT is set to two fifths of the phonons' energy, so that a parabolic band's current would be carried at that energy.", "For the coupling and the range of masses, a band is taken as a parabola in each direction, which understates α and the polaron's mass where it flattens further out. Where it doesn't reach the phonons' energy, the parabola is fitted where it comes nearest to that, and is rough. In the coupling, a split-off band counts by its Boltzmann factor at 300 K, or is left out if it's over 0.04 eV away and flat in some direction. A polaron's mass is the conductivity mass times the factor that Feynman's whole solution gives for the ellipsoid that best fits its band."]}, "run_times": {"this_property": ["r²SCAN DFPT Γ-point phonons, permittivity and Born charges with their ground state (16 atoms, 96 k-points, further k-points of its own for the field's response): 57 s on 16 vCPUs (AMD EPYC).", "r²SCAN single point with band energies, 2 runs (16 atoms, 48 k-points, bands at 56 k-points): 18 to 20 s each on 4 vCPUs (AMD EPYC).", "Together these used 18 vCPU-minutes."]}}